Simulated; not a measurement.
{"formula": "CaSi2", "space_group": "R-3m", "property": "surface energy and work function", "of": {"face": "(1 0 -1 4)", "termination": "Si, with Ca at 0.54 Å beneath it as cut"}, "method": {"name": "r²SCAN on a slab", "program": "dft", "known_error": "In our r²SCAN tests, work functions were 0.2 eV too low on average and up to 0.7 (37 faces of 16 crystals), and five elements' mean surface energies within 21% of measurement; compounds' are untested."}, "notes": ["The surface stress is rough: in our test on one face of a metal, it went from 0.8 to 1.9 N/m with the mesh and the thickness.", "The cut breaks 15.1 Ca–Si (3.09 to 3.12 Å), 7.6 Ca–Ca (3.84 Å) and 7.6 Si–Si (2.41 Å) bonds per nm², for the two new faces together.", "The slab is bare and stoichiometric. A learned potential (PET-OMat) chose its cut and starting positions, from which r²SCAN relaxed it. A reconstruction may have been missed, and no other thickness was tried."], "values": {"surface_energy_J_per_m2": 0.93, "work_function_eV": 3.26, "tensile_surface_stress_averaged_over_directions_N_per_m": 1.0, "outer_atoms_move_out_from_slab_middle_A": {"Si": -0.17}}, "structure": {"cell": {"a": 3.837, "c": 15.823}, "sites": [["Ca", "3a", 0, 0, 0], ["Si", "6c", 0, 0, 0.197]], "relaxed_in": "r²SCAN", "starting_structure": "a calculated one from the Materials Project", "slab": {"atoms": 36, "thickness_A": 15.3, "surface_cell": {"a": 7.67, "b": 7.88, "gamma": 60.9}}}, "ground_state": {"method": "r²SCAN", "program": "dft", "energy_above_hull_meV_per_atom": 0, "magnetic_order": "none"}, "notes_on_the_results": {"notes": ["Relaxing forms new Si–Si bonds of 2.32 Å in place of severed ones, and doubles the face's cell."]}, "run_times": {"this_property": ["The learned potential PET-OMat, first guess at the structure, which DFT may not use (3 atoms): 11 s on 4 vCPUs (AMD EPYC).", "The learned potential PET-OMat, screening and relaxations of candidate slabs, 3 runs (at most 112 atoms): from 17 s (1 face) to 93 s (12 faces) on 16 vCPUs, summing to 2.2 min.", "r²SCAN relaxation in a fixed cell, 4 runs (cell with vacuum): from 7 s (9 atoms, 100 k-points, 4 steps) to 33 s (36 atoms, 25 k-points, 5 steps) on 16 vCPUs (AMD EPYC), summing to 65 s.", "r²SCAN single point, 5 runs: from 13 s (18 atoms, 135 k-points, cell with vacuum) to 32 s (36 atoms, 56 k-points, cell with vacuum) on 16 vCPUs (AMD EPYC), summing to 1.7 min.", "r²SCAN single point, 3 runs: from 17 s (3 atoms, 2,925 k-points) to 41 s (3 atoms, 4,500 k-points) on 4 vCPUs (AMD EPYC), summing to 76 s.", "r²SCAN single point with band energies (18 atoms, 135 k-points, bands at 26 k-points, cell with vacuum): 23 s on 16 vCPUs (AMD EPYC).", "Together these used 91 vCPU-minutes.", "These runs were for 4 cuts of its faces together."]}}